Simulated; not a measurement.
{"formula": "Pd3CuAl", "space_group": "Cmcm", "property": "optical response and colour of a metal", "method": {"name": "r²SCAN", "program": "dft", "known_error": "In our tests on 21 metals, its reflectance near 633 nm missed the measured one by 4 percentage points in the median, but by 19 to 28 in copper, TiN and AuAl₂, and in an earlier test by 38 in VN."}, "notes": ["The spectrum is that of independent particles, without local fields or spin–orbit coupling. The free electrons' damping isn't calculated, but taken as 0.1 eV. The transitions between bands are smeared by 0.1 eV, and their lifetimes, which would smooth peaks and dips, are left out.", "A reflectance is a flat surface's at normal incidence, and the colour is that of its mirror reflection in daylight. They and ε are means over polarisations. The film is free-standing and has that mean ε, and the sunlight is AM1.5G. The sphere is far smaller than the wavelength, and a value for a range is a mean over photon energy.", "r²SCAN puts the filled d bands of Cu too high, so any transitions from them begin too low, in a true metal by some tenths of an eV.", "The lowest plasmon is taken as the first energy at which ε₁ rises through zero with an ε₂ under 2, or under 5 if that zero is sharp."], "values": {"unscreened_plasma_energy_of_free_electrons_eV": 5.72, "least_unscreened_plasma_energy_over_polarisations_eV": 5.38, "polarisation_of_plasmon_and_onset": "along a", "lowest_plasmon_eV": null, "interband_onset_eV": null, "reflectance_percent": {"450 nm": 53, "550 nm": 58, "633 nm": 61, "650 nm": 62}, "permittivity_at_633_nm": {"ε1": -7.6, "ε2": 15}, "interband_ε2": {"0.5 eV": 61, "0.75 eV": 45, "1 eV": 32, "1.25 eV": 25, "1.5 eV": 18, "2 eV": 14, "3 eV": 9.1, "5 eV": 4.8}, "plasmonic_quality_−ε1/ε2_at_633_nm": 0.51, "colour_CIELAB": {"L*": 81, "a*": 0, "b*": 5, "C*": 5}, "sunlight_absorbed_by_an_opaque_piece_percent": 33, "daylight_through_a_10_nm_film_percent": 31, "width_of_hyperbolic_range_eV": 0.0, "absorption_of_a_small_sphere_in_water_um2_per_um3": {"400 to 700 nm": 22, "700 to 1350 nm": 4.8}, "mean_interband_ε2_from_800_to_2500_nm": 34}, "structure": {"cell": {"a": 4.102, "b": 16.448, "c": 4.099}, "sites": [["Pd", "4c", 0, 0.059, 0.25], ["Pd", "4c", 0, 0.2502, 0.25], ["Pd", "4c", 0, 0.4404, 0.25], ["Cu", "4c", 0, 0.8477, 0.25], ["Al", "4c", 0, 0.6508, 0.25]], "relaxed_in": "r²SCAN", "starting_structure": "a calculated one from the Alexandria database"}, "ground_state": {"method": "r²SCAN", "program": "dft", "energy_above_hull_meV_per_atom": 3, "magnetic_order": "none"}, "notes_on_the_results": {"notes": ["The free electrons' plasma energy is 5.72 eV (6.0 along a, 5.7 along b and 5.4 along c). The plasmon is given for light polarised along a, where the crystal conducts best. That polarisation's ε₁ first rises through zero at 4.82 eV, but with an ε₂ of 4.6 that is too damped to count as a plasmon. With such a loss a zero counts only if its width is under a fifth of its energy, and this one's width is 2.98 eV. That polarisation has no plasmon up to 24 eV.", "For light polarised along a, the ε₂ of the transitions between bands is already over 1 at 0.3 eV, the lowest energy that is looked at, so no onset is given.", "At 633 nm, depending on the polarisation, it reflects 59% along a, 65% along b and 60% along c, a contrast of 6 points.", "The absorption of a small sphere of it in water has no strong, clear peak between 0.5 and 5 eV, but rises to 68 μm² per μm³ by 5 eV. The sphere's plasmon needs ε₁ near −3.5 and a small ε₂.", "From 4.82 eV to 6.30 eV, ε₁ is negative for one polarisation and positive for another. But to count as hyperbolic it has to be larger in size than ε₂ in both, and no such range is 0.05 eV wide. Within that stretch it comes nearest at 5.58 eV, where ε is 0.51 + 4.8i along a, −0.55 + 4.8i along b and 0.55 + 4.8i along c."]}, "run_times": {"this_property": ["r²SCAN single point with independent-particle optics (10 atoms, 448 k-points, 224-point k-mesh for the optics, 152 bands, k·p interpolation between the k-points): 2.1 min on 4 vCPUs (AMD EPYC)."]}}